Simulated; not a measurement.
{"step": "CCHCHC(C)C* → CCHCHCC* + C*", "face": "Ru(10-15)", "about": "Part of a network of reactions for the thermal atomic layer deposition of Ru on itself. The slab was cut from the crystal at rev-vdW-DF2's lattice (a = 2.711, c = 4.276 Å), and is 7.2 Å thick, with its lowest 50% of atoms held. It has narrow (0001) terraces, between steps of both close-packed sorts. In rev-vdW-DF2's tests of this slab with Cl, CO and an adatom, a finer k-mesh than the energies' moved an energy of adsorption by up to 0.01 eV (0.6%), a wider cell (where the site was the same) by 0.01 eV (0.6%), and more held layers by 0.13 eV (7.0%), where the percentages are of those energies' mean size.", "method": "Plane-wave PAW DFT in our DFT code. rev-vdW-DF2 made the structures and vibrations, from starts that learned potentials proposed, and r²SCAN+rVV10, optB88-vdW and RPBE are single points on those structures. optB88-vdW is close kin to rev-vdW-DF2, so their agreement shows little, and RPBE has no dispersion, so it binds large fragments too weakly. A star marks what is adsorbed. Each fragment is alone in its cell on a clean face, where a film that grows is crowded and rough. Energies are electronic, with no zero-point energy unless they say so. The slab is Ru80, with its lowest 40 atoms held, in a cell of 1.35 nm² by 25 Å, with a dipole correction. Its k-mesh is 2×2 shifted for structures and 3×3 for energies, which are extrapolated from a Gaussian smearing of 0.2 eV. Each energy had a search for lower electronic states. rev-vdW-DF2's also tested for a magnet, and the other methods have spin only where it found one. Wavenumbers are with the slab held still, so by the reduced mass the stretch of a bond to one of its atoms is too low, by up to about half where that atom is much the lighter. Reactants and products are each at their lowest found, and apart, from runs that aren't among those timed here. Atoms count as bonded within 1.22 times the sum of their covalent radii plus 0.1 Å, and hollows of different stacking aren't told apart.", "search": "The learned potential PET-MAD began 18 scans and 40 guesses with the bonds half made, and refined the lowest, which it also tried at 24 other places. Another learned potential climbed from 32 copies of the lowest tops. DFT tried 3 of the lowest paths, and a lower one may exist. Moves between sites and conformers are taken to be faster than the step. One calculator jumped between all these structures, which is the likely cause of any warning on its trajectory's energy.", "known_errors": ["Against 15 barriers of small molecules on Ru, Rh, Ir and NiAl, derived from measurements (three are those of functionals that match molecular beams, one of them RPBE), the mean absolute error was 0.41 eV (46% of the mean size) in rev-vdW-DF2, 0.50 (55%) in r²SCAN+rVV10, 0.35 (39%) in optB88-vdW and 0.16 (18%) in RPBE. On average rev-vdW-DF2 put the 7 from the gas 0.56 eV (77%) too low, the 5 splittings on the surface 0.29 eV (31%) too low and the 3 recombinations 0.28 eV (22%) too high. In rev-vdW-DF2, 29 differences between them of over 0.2 eV (0.87 on average) were 58% off, and 86% had the right sign. So rev-vdW-DF2 missed our pass mark (0.2 eV and 25%, with differences under 50% off and 85% right in sign). RPBE met it. Trends between faces are barely tested. No measured case had a halogen, a precursor or a large ligand, or was on Mo or a silicide.", "A random 162 steps were searched again on PET-MAD alone, about three times as hard and from another seed. In rev-vdW-DF2 its top was over 0.1 eV lower (about 14% of a typical barrier) in 24, and that much higher in 11. Only 10 of the lower ones were converged saddles that lead to the products, and those were at most 0.5 eV lower.", "As a test of the program alone, VASP made r²SCAN+rVV10 single points on the same structures for 1099 steps of smaller fragments without spin. Its barriers differed from our DFT code's by a mean 0.004 eV (0.6% of their mean size), and by at most 0.03."], "outcome": "The top is a saddle that was converged on DFT's forces, with a negative curvature along its mode. DFT relaxations from its two sides gave the structures before and after it. Those could stop at 0.05 eV/Å, so either may be a shelf and no true minimum.", "top_above_the_reactants_eV": {"rev-vdW-DF2": 1.12, "r²SCAN+rVV10": 1.12, "optB88-vdW": 1.19, "RPBE": 1.07, "range": "0.12 eV, 11% of their mean size (0.07 eV without RPBE)"}, "reaction_energy_eV": {"rev-vdW-DF2": -0.98, "r²SCAN+rVV10": -1.1, "optB88-vdW": -0.91, "RPBE": -0.97, "range": "0.19 eV, 19% of their mean size (0.19 eV without RPBE)", "signs": "agree"}, "rates": {"about": "By transition-state theory, at kT/h over the highest in free energy of the top and the two sides, with no tunnelling, diffusion or count of equivalent paths. Where two fragments meet, a constant is per site, and is to be multiplied by both coverages. The adsorbate's atoms vibrate harmonically on a rigid slab, with imaginary modes and those under 50 cm⁻¹ raised to that, which understates the entropy of what is loosely bound.", "°C": [200, 300, 400], "forward": {"rev-vdW-DF2_zero_point_change_to_the_top_eV": -0.06, "rev-vdW-DF2_prefactor_over_the_top_at_300_°C_per_s": "1.5e+13", "log10_rate_constant_per_s": {"rev-vdW-DF2": [1.9, 3.9, 5.4], "r²SCAN+rVV10": [1.9, 3.9, 5.4], "optB88-vdW": [1.1, 3.3, 4.8], "RPBE": [2.4, 4.3, 5.7], "range": [1.3, 1.0, 0.9], "range_without_RPBE": [0.8, 0.6, 0.6]}}, "backward": {"rev-vdW-DF2_zero_point_change_to_the_top_eV": -0.03, "rev-vdW-DF2_prefactor_over_the_top_at_300_°C_per_s": "1.1e+13", "log10_rate_constant_per_s": {"rev-vdW-DF2": [-9.0, -5.1, -2.4], "r²SCAN+rVV10": [-10.3, -6.2, -3.3], "optB88-vdW": [-9.1, -5.2, -2.4], "RPBE": [-8.4, -4.6, -2.0], "range": [1.9, 1.6, 1.3], "range_without_RPBE": [1.3, 1.1, 0.9]}}}, "in_rev-vdW-DF2": {"apart": {"CCHCHC(C)C*": "C to 3 Ru (×2); C to 1 Ru (×2); C to 2 Ru; C to 4 Ru", "C*": "C to 5 Ru", "CCHCHCC*": "C to 3 Ru (×2); C to 2 Ru; C to 1 Ru (×2)"}, "along_the_path": {"before": {"eV_against_the_top_on_the_structures_mesh": -0.62, "parting_C6–C7_Å": 1.49, "bonded": "C to 3 Ru (×3); C to 1 Ru (×3)"}, "top": {"eV_against_the_top_on_the_structures_mesh": 0.0, "parting_C6–C7_Å": 2.0, "bonded": "C to 3 Ru (×2); C to 1 Ru (×2); C to 2 Ru; C to 4 Ru"}, "after": {"eV_against_the_top_on_the_structures_mesh": -1.12, "parting_C6–C7_Å": 3.03, "bonded": "C to 3 Ru; C to 1 Ru (×2); C to 2 Ru; C to 5 Ru; C to 4 Ru"}}, "at_the_top": {"bonds_to_the_slab_Å": {"C1–Ru(s)": [2.0, 2.06, 2.09], "C2–Ru(s)": [2.36], "C4–Ru(s)": [2.28], "C6–Ru(s)": [2.21, 2.29], "C7–Ru(s)": [2.01, 2.01, 2.04], "C8–Ru(s)": [2.13, 2.13, 2.22, 2.26]}, "own_bonds_Å": {"C1–C2": 1.41, "C2–H3": 1.1, "C2–C4": 1.48, "C4–H5": 1.1, "C4–C6": 1.44, "C6–C8": 1.42}, "bader_charge_e": -1.76, "bader_charges_e": {"C1": -0.48, "C2": -0.06, "H3": 0.05, "C4": -0.07, "H5": 0.06, "C6": -0.18, "C7": -0.59, "C8": -0.5}, "work_function_eV": {"clean": 4.87, "with_it": 4.72}, "d_band_centre_of_the_bonded_atoms_when_clean_eV": -1.45, "largest_move_of_a_slab_atom_Å": 0.11, "wavenumbers_cm-1": "440i 222 226 273 321 332 343 388 424 434 498 519 538 675 761 831 858 1035 1181 1236 1309 1367 2998 3025", "structure_Å": "C1 0.00 0.00 1.08; C2 0.21 1.21 1.78; H3 -0.30 1.40 2.73; C4 1.23 2.22 1.43; H5 1.28 3.07 2.11; C6 2.39 2.12 0.57; C7 2.81 0.28 -0.06; C8 3.44 3.01 0.20; Ru(s) 0.90 -0.02 -0.71; Ru(s) -1.37 1.18 0.03; Ru(s) -1.00 -1.50 0.09; Ru(s) 0.59 2.77 -0.69; Ru(s) 2.97 1.67 -1.51; Ru(s) 3.27 -1.09 -1.46; Ru(s) 2.68 4.32 -1.48; Ru(s) 4.89 4.53 -0.11; Ru(s) 5.21 1.88 -0.11"}}, "run_times": ["a search for a fragment's poses with the learned potential PET-MAD (88 atoms): 557 s on 16 vCPUs (AMD EPYC).", "a search for a step's saddles with the learned potential PET-MAD (88 atoms): 1,058 s on 16 vCPUs (AMD EPYC).", "rev-vdW-DF2 search for a saddle and its ends in our DFT code, with the learned potential PET-MAD choosing the steps, 2 runs (88 atoms): 529 to 1,002 s each on 16 vCPUs (AMD EPYC).", "rev-vdW-DF2 relaxation of a slab in our DFT code (80 atoms): 45 s on 16 vCPUs (AMD EPYC).", "rev-vdW-DF2 single point on a slab in our DFT code, with a search for lower electronic states, 3 runs (80 to 88 atoms): 31 to 580 s each on 16 vCPUs (AMD EPYC).", "r²SCAN+rVV10 single point on a slab in our DFT code, with a search for lower electronic states, 2 runs (80 to 88 atoms): 170 to 359 s each on 16 vCPUs (AMD EPYC).", "optB88-vdW single point on a slab in our DFT code, with a search for lower electronic states, 2 runs (80 to 88 atoms): 45 to 149 s each on 16 vCPUs (AMD EPYC, Intel Xeon).", "RPBE single point on a slab in our DFT code, with a search for lower electronic states, 2 runs (80 to 88 atoms): 39 to 198 s each on 16 vCPUs (AMD EPYC, Intel Xeon).", "searches for saddles and their ends with a learned potential, and not DFT (88 atoms): 17 s on one shared H100.", "rev-vdW-DF2 force constants of an adsorbate by finite differences in our DFT code, 2 runs (88 atoms): 621 to 1,062 s each on 16 vCPUs (AMD EPYC, Intel Xeon)."]}